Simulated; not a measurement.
{"formula": "Rb3ScCl6", "space_group": "Fm-3m", "property": "Seebeck coefficient against doping and temperature", "of": {"carriers": "electrons"}, "method": {"name": "Boltzmann equation at a constant relaxation time, on r²SCAN's bands with spin–orbit coupling and without rVV10", "program": "The DFT code and BoltzTraP2 26.3.1", "known_error": "In our only tests with gaps over 1 eV in r²SCAN, on three oxides and TiCoSb, whose gaps reach 2.2 eV, it fell short of all 14 measured coefficients, typically by a third."}, "notes": ["BoltzTraP2 interpolated the bands from 24 k-points that symmetry leaves distinct, and misses further points near the edges by about 1 meV.", "Each mass is that of one parabolic band with as many electrons and the same conductivity or Seebeck coefficient.", "While one sign of carrier conducts, the coefficient depends on how the relaxation time changes with energy, and not on its length. The second set of values has scattering in proportion to the density of states, which in doped crystals missed measurements by more, nearly always falling short, and sometimes had the wrong sign.", "Doping only moves the Fermi level in the static crystal's bands, which is crude at 10²¹ per cm³. Phonon drag and polarons are left out, and whether the crystal can be so doped or so heated isn't calculated.", "The remaining notes are on the crystal's structure and ground state.", "A real form can lie above another if it is made at high pressure or temperature. DFT can also misrank two forms, as r²SCAN puts rutile above anatase, and hcp Co above bcc.", "The gap of a halide in r²SCAN+rVV10 is typically 25 to 35% too narrow, by our tests."], "caution": "Some of these results are doubtful; see the notes after them.", "structure": {"cell": {"a": 10.97}, "sites": [["Rb", "4a", 0, 0, 0], ["Rb", "8c", 0.25, 0.25, 0.25], ["Sc", "4b", 0.5, 0.5, 0.5], ["Cl", "24e", 0.2748, 0, 0]], "relaxed_in": "r²SCAN+rVV10", "starting_structure": "a measured one from the Crystallography Open Database"}, "values": {"net_doping_per_cm3": [1e+18, 1e+19, 1e+20, 1e+21], "seebeck_coefficient_microvolt_per_K": {"300 K": [-747, -549, -350, -150], "600 K": [-791, -593, -394, -193], "900 K": [-812, -614, -415, -214]}, "seebeck_coefficient_with_scattering_by_density_of_states_microvolt_per_K": {"300 K": [-724, -526, -328, -128], "600 K": [-773, -575, -376, -175], "900 K": [-798, -600, -401, -200]}, "conductivity_over_relaxation_time_1e18_per_ohm_m_s": {"300 K": [0.0079, 0.079, 0.79, 7.1], "600 K": [0.0048, 0.048, 0.48, 4.3], "900 K": [0.0033, 0.033, 0.33, 3.0]}, "fermi_level_above_the_conduction_band_bottom_eV": {"300 K": [-0.18, -0.12, -0.06, 0.01], "600 K": [-0.4, -0.28, -0.16, -0.04], "900 K": [-0.64, -0.46, -0.28, -0.1]}, "conductivity_mass_in_electron_masses": {"300 K": [3.5, 3.6, 3.6, 4.0], "600 K": [5.8, 5.8, 5.9, 6.5], "900 K": [8.6, 8.6, 8.7, 9.4]}, "seebeck_mass_in_electron_masses": {"300 K": [7.1, 7.1, 7.0, 6.1], "600 K": [5.0, 5.0, 5.0, 4.5], "900 K": [3.9, 3.9, 3.9, 3.6]}, "highest_power_factor_over_relaxation_time_1e10_W_per_m_K2_s": {"300 K": 17, "600 K": 16, "900 K": 14}, "doping_at_that_power_factor_per_cm3": {"300 K": 7e+20, "600 K": 9e+20, "900 K": 1e+21}, "seebeck_coefficient_at_that_power_factor_microvolt_per_K": {"300 K": -187, "600 K": -200, "900 K": -214}, "gap_of_these_bands_eV": 4.6}, "ground_state": {"method": "r²SCAN+rVV10", "program": "dft", "energy_above_hull_meV_per_atom": 77, "magnetic_order": "none"}, "notes_on_the_results": {"notes": ["The bands have a gap of 4.60 eV, against a gap of 4.62 eV without spin–orbit coupling.", "Within 0.3 eV of their bottom, the conduction bands have minima at X (one valley), at Γ (one valley, 0.01 eV higher) and at Γ (one valley, 0.03 eV higher). Valleys with a barrier of under 15 meV between them count as one.", "The highest power factor is sought among the dopings of 10¹⁷ to 10²¹ per cm³ that give the coefficient the carriers' own sign, and leave the Fermi level within 0.5 eV of the gap. At 900 K it is still rising at one of those limits.", "The remaining notes are on the crystal's structure and ground state.", "Its volume ends 8% larger than in the measured structure from which it began, which is beyond the usual error.", "The crystal lies 77 meV per atom above another structure of this formula, one built by analogy with a form of K₃ScCl₆, in space group P2_1/c."]}, "run_times": {"this_property": ["r²SCAN single point, 2 runs (10 atoms): 6 s (5×5×5 k-mesh) and 8 s (3×3×3 k-mesh) on 4 vCPUs (AMD EPYC).", "r²SCAN single point with band energies, 2 runs (10 atoms, 3×3×3 k-mesh): 6 s (bands at 21 k-points) and 7 s (bands at 11 k-points) on 4 vCPUs (AMD EPYC).", "r²SCAN+SOC single point with band energies, 2 runs (10 atoms, 3×3×3 k-mesh): 9 s (bands at 10 k-points) and 17 s (bands at 38 k-points) on 16 vCPUs (Intel Xeon).", "BoltzTraP2, band interpolation and Boltzmann transport (10 atoms, 13 bands, 24 irreducible k-points): 5 s on 4 vCPUs (AMD EPYC).", "BoltzTraP2, band interpolation and search for valleys (10 atoms, 13 bands, 24 irreducible k-points): 3 s on 4 vCPUs (AMD EPYC).", "Together these used 9.3 vCPU-minutes."]}}